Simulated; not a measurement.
{"formula": "RbAgMg2Br6", "space_group": "C2/c", "property": "orbital make-up of the electronic states", "method": {"name": "r²SCAN+rVV10, with Löwdin's projections of the states", "program": "our DFT code", "known_error": "In our tests on 61 crystals, our DFT code and VASP agreed within 0.05 eV on a centre and 1 point on a share nine times in ten, but another choice of orbitals often changes a share by 10 to 60% of itself, and typically moves a centre by 0.1 eV, or by 0.3 for an early metal's d and 0.7 for a metal's p."}, "notes": ["Our DFT code projects the states on free atoms' orbitals, made orthogonal by Löwdin's method, and our own script averages over energy, so counts and shares are approximate.", "A shell's centre is the mean energy of the middle 80% of its filled states, over all its element's atoms, and its marks are the means around their 10% and 90% points. Its count includes its share of the bonds, so a formally empty shell has one too.", "Energies are from the valence-band top, and states are counted down to −12 eV, or −17 for Rb 4p and Br 4p. A shell may have gaps between its marks, so its centre is a mean and needn't be a level. Weight in a distant band can pull a mark far out, and the centre too.", "The shares of the highest filled and the lowest empty state are means over any states that are degenerate with them. Those within 0.3 eV can differ, since a flatter band nearby can outweigh that state.", "These states are calculated without spin–orbit coupling, which would split Br 4p and Rb 4p.", "The remaining notes are on the crystal's structure and ground state.", "r²SCAN+rVV10 puts Cu's and Ag's filled d levels too high, so such a compound's gap is typically 1 to 2 eV too narrow, and can close."], "caution": "Some of these results are doubtful; see the notes after them.", "values": {"filled_shells": {"Rb 4p": {"electrons_per_atom": 6.0, "centre_eV": -9.19, "lower_mark_eV": -9.2, "upper_mark_eV": -9.1}, "Ag 4d": {"electrons_per_atom": 9.9, "centre_eV": -1.65, "lower_mark_eV": -2.9, "upper_mark_eV": -0.2}, "Br 4p": {"electrons_per_atom": 5.7, "centre_eV": -1.74, "lower_mark_eV": -3.1, "upper_mark_eV": -0.4}}, "shares_within_0.3_eV_of_the_valence_band_top_percent": {"Br 4p": 64, "Ag 4d": 33, "the rest": 2}, "shares_within_0.3_eV_of_the_conduction_band_bottom_percent": {"Br 4p": 8, "the rest": 92}, "shares_of_the_highest_filled_state_percent": {"Br 4p": 64, "Ag 4d": 34, "the rest": 2}, "shares_of_the_lowest_empty_state_percent": {"Br 4p": 5, "the rest": 95}}, "structure": {"cell": {"a": 14.559, "b": 12.511, "c": 7.889, "beta": 111.97}, "sites": [["Rb", "4e", 0, 0.1592, 0.25], ["Ag", "4e", 0, 0.8088, 0.25], ["Mg", "8f", 0.1901, 0.436, 0.2078], ["Br", "8f", 0.1393, 0.2627, 0.0496], ["Br", "8f", 0.1263, 0.0528, 0.6608], ["Br", "8f", 0.1256, 0.4183, 0.4688]], "relaxed_in": "r²SCAN+rVV10", "starting_structure": "a calculated one from the Alexandria database"}, "ground_state": {"method": "r²SCAN+rVV10", "program": "our DFT code", "energy_above_hull_meV_per_atom": 107, "magnetic_order": "none"}, "notes_on_the_results": {"notes": ["The highest energy at which Rb 4p holds most of the states is −9.14 eV, and the next band begins 5.25 eV above that.", "The rest of the states lies in shells that aren't named, such as most elements' outer s, or in no orbital, as between the atoms. At the conduction-band bottom it is so large that the named shells are a poor description. Most metals' empty p shells aren't projected on, so their neighbours' counts and shares take in part of that weight.", "The remaining notes are on the crystal's structure and ground state.", "The crystal's relaxation moved far from the starting structure."]}, "run_times": {"this_property": ["Our DFT code, r²SCAN+rVV10 single point with density of states (20 atoms, 36 k-points, 288-point k-mesh for the density of states): 75 s on 16 vCPUs (Intel Xeon)."]}}